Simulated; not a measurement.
{"material": "amorphous Ge₂₃As₁₈Sb₁₈Se₄₁", "nominal_atomic_percent": {"As": 18.0, "Ge": 23.0, "Sb": 18.0, "Se": 41.0}, "how_its_cells_were_made": "A learned potential (a NEP) cooled 6 melts of about 100 atoms (starting temperature 1200 K) at 0.7 K/ps, under 0.3 GPa, and another, PET-MAD, annealed them. VASP, in r²SCAN+rVV10 without spin, then relaxed each glass's atoms and volume at 0 K. The melts were cooled under a load, which was chosen to bring six trial glasses near their measured densities. So fast a quench leaves more disorder than a real glass has, and the composition may really crystallise or unmix.", "cell": "Number 5 of 6. One cell's values scatter about the glass's.", "atoms_in_the_cell": {"As": 18, "Ge": 23, "Sb": 18, "Se": 41}, "structure": {"method": "A learned potential's quench, last relaxed in r²SCAN+rVV10 by our DFT code.", "cubic_cell_side_angstrom": 14.25, "positions_angstrom": {"As": [[11.37, 8.64, 7.22], [10.15, 1.52, 10.92], [4.23, 5.91, 0.57], [7.07, 12.75, 14.24], [7.52, 0.9, 13.89], [2.63, 7.58, 1.49], [4.99, 2.82, 1.57], [2.03, 7.21, 7.69], [1.38, 7.18, 12.2], [1.91, 14.12, 11.94], [3.37, 12.21, 8.82], [7.3, 7.54, 6.21], [4.65, 12.84, 0.34], [4.53, 5.66, 4.43], [5.15, 1.54, 13.73], [2.82, 3.93, 1.09], [3.79, 9.59, 4.89], [2.32, 3.33, 12.97]], "Ge": [[1.87, 11.02, 3.86], [3.8, 1.1, 2.87], [11.15, 6.74, 8.77], [0.46, 4.9, 12.62], [0.68, 0.82, 4.06], [13.36, 6.06, 9.51], [5.6, 7.91, 4.33], [5.8, 3.55, 12.42], [9.84, 9.66, 10.22], [1.9, 8.14, 5.42], [11.11, 1.16, 13.17], [10.72, 13.35, 9.74], [8.18, 12.58, 2.45], [0.47, 7.34, 0.29], [8.98, 9.26, 6.87], [7.83, 0.88, 11.44], [5.69, 7.02, 7.99], [7.21, 8.15, 2.39], [0.38, 12.56, 10.79], [7.88, 4.22, 9.34], [7.42, 11.61, 12.03], [9.29, 9.12, 3.52], [5.61, 13.96, 3.89]], "Sb": [[4.33, 10.17, 0.86], [4.16, 12.71, 11.95], [4.15, 1.68, 6.97], [3.29, 10.01, 12.39], [9.85, 4.16, 11.77], [8.67, 5.17, 5.67], [3.89, 5.38, 12.15], [10.47, 5.92, 2.33], [6.01, 9.36, 11.61], [3.87, 5.37, 7.01], [13.05, 12.78, 0.19], [10.91, 8.07, 0.31], [1.97, 14.22, 7.79], [12.82, 13.77, 6.83], [12.41, 3.75, 5.48], [4.88, 10.86, 7.01], [11.39, 1.49, 2.85], [2.02, 6.1, 3.66]], "Se": [[10.45, 13.45, 0.08], [13.2, 8.89, 1.21], [13.93, 7.99, 10.75], [1.7, 11.04, 1.56], [7.5, 13.18, 10.16], [13.47, 0.89, 13.39], [7.58, 0.71, 2.97], [7.87, 5.79, 2.59], [10.2, 10.22, 1.6], [7.02, 3.68, 7.06], [12.62, 13.66, 3.91], [13.42, 3.09, 3.1], [2.16, 13.05, 4.96], [13.52, 11.19, 12.38], [10.21, 2.43, 5.01], [6.68, 8.82, 14.07], [13.16, 14.11, 9.66], [9.96, 7.35, 10.74], [7.97, 10.14, 8.82], [6.23, 2.38, 10.33], [10.3, 13.91, 7.42], [1.74, 0.65, 1.78], [2.38, 1.31, 10.09], [1.34, 10.96, 9.25], [0.19, 5.63, 7.41], [6.0, 11.69, 3.4], [9.72, 10.83, 12.24], [0.18, 9.75, 5.03], [10.64, 3.23, 14.17], [4.39, 8.91, 8.69], [9.26, 10.89, 5.2], [3.1, 2.52, 4.73], [11.77, 10.26, 8.94], [10.34, 4.75, 7.8], [7.69, 4.86, 13.02], [5.78, 14.05, 6.27], [13.44, 5.31, 0.35], [6.6, 6.23, 9.98], [13.46, 4.04, 10.77], [13.58, 2.05, 7.04], [10.94, 7.48, 4.33]]}}, "density": {"method": "The volume that VASP's r²SCAN+rVV10 gave after the learned potential's quench.", "known_error": "It was about 4% under the measured density in 32 chalcogenide glasses and films.", "g_per_cm3": 4.85}, "thermal_conductivity": {"method": "Calculated by the harmonic theory of Allen and Feldman, in r²SCAN+rVV10 without spin, by our plane-wave PAW DFT code. That relaxed the cell's atoms again at its volume, to 0.003 eV/Å, and found its force constants by perturbation theory, at 300 eV and Γ. They were interpolated to 4×4×4 wavevectors, with the long-ranged forces of the Born charges. A mode's diffusivity sums its couplings to the others by the heat flux, and we gave that sum's delta function a Gaussian's standard deviation of 0.4 meV, which is four spacings of the lower half of the modes. The modes have Bose–Einstein statistics, and the structure is frozen at every temperature. Anharmonicity, the long free paths of sound waves, any electrons' heat and a film's interfaces are left out.", "known_error": "It usually reads low, and it failed its check on changes. For about 35 chalcogenide glasses and films at room temperature, it gave a median of about 0.75 of the measured value, and 0.6 to 1.15 for eight in ten. Most bulk selenides read about 0.7, as did Ge₂Sb₂Te₅, the best-measured film, while one laboratory's films and two Te-rich glasses mostly read high. It followed the changes among bulk Ge–Ga–Se glasses, but among like tellurides it did worse than assuming none. Other temperatures are unchecked, and many such glasses soften or crystallise below 600 K.", "at_300_k_w_per_m_k": 0.151, "along_x_y_and_z_at_300_k_w_per_m_k": [0.163, 0.135, 0.154], "by_temperature_w_per_m_k": {"100 K": 0.136, "150 K": 0.145, "200 K": 0.148, "250 K": 0.15, "300 K": 0.151, "400 K": 0.152, "500 K": 0.152, "600 K": 0.152}}, "dielectric_response": {"method": "Perturbation theory in r²SCAN+rVV10 by our DFT code, on one shifted k-point, with the ions' part from the harmonic modes at Γ. One soft mode can dominate that part in a cell.", "known_error": "These weren't checked against measurements, and defect levels in a quenched cell's gap can inflate them. In 99 chalcogenide cells the electronic constant was a median 6% above that of a method in VASP, and the static one 9%. In this cell, the program warned that the k-points may be too few for this response.", "electronic_dielectric_constant": 11.6, "static_dielectric_constant": 19.4, "mean_born_charges_e": {"As": -0.26, "Ge": 2.11, "Sb": 1.88, "Se": -1.89}}, "run_times": ["r²SCAN+rVV10 relaxation, perturbation theory with a field and Allen–Feldman sums in our DFT code (100 atoms): 1,059 s on 16 vCPUs (AMD EPYC)."]}